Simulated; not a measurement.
{"formula": "LaMg10Zn2", "space_group": "Fmmm", "property": "optical response and colour of a metal", "method": {"name": "r²SCAN", "program": "dft", "known_error": "In our tests on 21 metals, its reflectance near 633 nm missed the measured one by 4 percentage points in the median, but by 19 to 28 in copper, TiN and AuAl₂, and in an earlier test by 38 in VN."}, "notes": ["The spectrum is that of independent particles, without local fields or spin–orbit coupling. The free electrons' damping isn't calculated, but taken as 0.1 eV. The transitions between bands are smeared by 0.1 eV, and their lifetimes, which would smooth peaks and dips, are left out.", "A reflectance is a flat surface's at normal incidence, and the colour is that of its mirror reflection in daylight. They and ε are means over polarisations. The film is free-standing and has that mean ε, and the sunlight is AM1.5G. The sphere is far smaller than the wavelength, and a value for a range is a mean over photon energy.", "r²SCAN misplaces the f levels of La, so the transitions from or to them are unreliable.", "The lowest plasmon is taken as the first energy at which ε₁ rises through zero with an ε₂ under 2, or under 5 if that zero is sharp. The strongest peak of energy loss can lie far higher. Over 8 eV ε₁ often grazes zero, so the plasmon can be many eV wide, and another zero could have counted. Its energy hasn't been tested against measurement."], "values": {"unscreened_plasma_energy_of_free_electrons_eV": 4.21, "least_unscreened_plasma_energy_over_polarisations_eV": 3.42, "polarisation_of_plasmon_and_onset": "along a", "lowest_plasmon_eV": 11.12, "interband_onset_eV": null, "reflectance_percent": {"450 nm": 75, "550 nm": 76, "633 nm": 77, "650 nm": 77}, "permittivity_at_633_nm": {"ε1": -23, "ε2": 22}, "interband_ε2": {"0.5 eV": 93, "0.75 eV": 73, "1 eV": 58, "1.25 eV": 55, "1.5 eV": 45, "2 eV": 20, "3 eV": 8.5, "5 eV": 1.8}, "plasmonic_quality_−ε1/ε2_at_633_nm": 1.0, "colour_CIELAB": {"L*": 90, "a*": 1, "b*": 1, "C*": 2}, "sunlight_absorbed_by_an_opaque_piece_percent": 24, "daylight_through_a_10_nm_film_percent": 20, "width_of_hyperbolic_range_eV": 0.0, "absorption_of_a_small_sphere_in_water_um2_per_um3": {"400 to 700 nm": 11, "700 to 1350 nm": 2.5}, "mean_interband_ε2_from_800_to_2500_nm": 63}, "structure": {"cell": {"a": 5.709, "b": 14.207, "c": 14.254}, "sites": [["La", "4a", 0, 0, 0], ["Mg", "8d", 0.25, 0, 0.25], ["Mg", "16m", 0, 0.1125, 0.3966], ["Mg", "16m", 0, 0.1805, 0.1691], ["Zn", "8e", 0.25, 0.25, 0]], "relaxed_in": "r²SCAN", "starting_structure": "a calculated one from the Alexandria database"}, "ground_state": {"method": "r²SCAN", "program": "dft", "energy_above_hull_meV_per_atom": 7, "magnetic_order": "none"}, "notes_on_the_results": {"notes": ["The free electrons' plasma energy is 4.21 eV (5.3 along a, 3.4 along b and 3.6 along c). The plasmon is given for light polarised along a, where the crystal conducts best. With the transitions between bands, the lowest plasmon lies at 11.12 eV, where that polarisation's ε₁ rises through zero and ε₂, with the free electrons' part, is 0.16.", "For light polarised along a, the ε₂ of the transitions between bands is already over 1 at 0.3 eV, the lowest energy that is looked at, so no onset is given. A clear window, in which it stays under 1 just above the plasmon, is looked for only where the plasmon lies under 5 eV.", "At 633 nm, depending on the polarisation, it reflects 79% along a, 77% along b and 76% along c, a contrast of 2 points by the unrounded values.", "The absorption of a small sphere of it in water has no strong, clear peak between 0.5 and 5 eV, but rises to 203 μm² per μm³ by 5 eV. The sphere's plasmon needs ε₁ near −3.5 and a small ε₂.", "From 0.50 eV to 0.58 eV, ε₁ is negative for one polarisation and positive for another. But to count as hyperbolic it has to be larger in size than ε₂ in both, and no such range is 0.05 eV wide. Within that stretch it comes nearest at 0.55 eV, where ε is −84 + 77i along a, 1.4 + 106i along b and −6.4 + 116i along c."]}, "run_times": {"this_property": ["r²SCAN single point with independent-particle optics (13 atoms, 256 k-points, 94 empty bands, k·p interpolation between the k-points): 75 min on 4 vCPUs (AMD EPYC)."]}}